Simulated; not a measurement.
{"formula": "Zr2Fe3Ga4", "space_group": "Fmmm", "property": "magnetocrystalline anisotropy and orbital moments", "method": {"name": "r²SCAN with spin–orbit coupling, in the projected form, by second variation, summed by tetrahedra, without the spins' canting", "program": "dft", "known_error": "On 20 ferromagnetic metals in our tests, given their measured structures and orders, it had the measured easy direction for 16 and the anisotropy constant within a factor of two for 10, but another order can reverse its sign. r²SCAN has no unique form for spins that can tilt. On 60 random magnets with small cells, in the DFT code but with smearing, older PAW data and coarser k-meshes, the spin–orbit part in its multicollinear form, which we trust less, differed from the projected form's by a median of 21%, and had the other sign for 6."}, "notes": ["The anisotropy field is 2K/M, the magnetic hardness is √(K/μ₀M²), and the bound on the energy product is for a coercivity as large as that field.", "The anisotropy is for 0 K, and includes the dipolar energy. We haven't tested the orbital moments against measurements.", "An element's sites are numbered as they come in the structure.", "The remaining notes are on the crystal's structure and ground state.", "r²SCAN puts the magnetic metals Cr, Fe and Co too low in energy beside many of their compounds, so one that has been made can seem unstable, most of all where that element is among its competing phases.", "r²SCAN can give a metal moments that are too large, or that the real one lacks, and can choose the wrong order."], "values": {"anisotropy_constant_MJ_per_m3": 0.18, "anisotropy_energy_meV_per_magnetic_atom": 0.051, "easy_axis": "c", "hard_axis": "a", "direction_is_clear_of_the_k_point_error": true, "anisotropy_field_T": 1.0, "magnetic_hardness_parameter": 1.08, "bound_on_the_energy_product_kJ_per_m3": 38, "spin_magnetisation_T": 0.44, "orbital_moments_μB": {"spins along c": {"Zr": -0.014, "Fe1": 0.051, "Fe2": 0.051, "Ga": 0.001}, "spins along b": {"Zr": -0.02, "Fe1": 0.053, "Fe2": 0.052, "Ga": -0.002}}}, "structure": {"cell": {"a": 5.058, "b": 8.726, "c": 12.464}, "sites": [["Zr", "8i", 0, 0, 0.3736], ["Fe", "4a", 0, 0, 0], ["Fe", "8e", 0.25, 0.25, 0], ["Ga", "16m", 0, 0.1649, 0.1683]], "relaxed_in": "r²SCAN", "starting_structure": "a calculated one from the Alexandria database"}, "ground_state": {"method": "r²SCAN", "program": "dft", "energy_above_hull_meV_per_atom": 64, "magnetic_order": "ferromagnetic"}, "notes_on_the_results": {"notes": ["Spin–orbit coupling is added to the collinear state by second variation. In r²SCAN the spin moments within atomic spheres are Zr −0.43, Fe1 2.53, Fe2 2.29, Ga −0.04 μB. The magnetic atoms are taken to be those of Fe1 and Fe2.", "The easiest direction is c. Spins along b cost 0.051 meV per magnetic atom more, and along a, the hardest, 0.070. The barrier between the first two is K = 0.177 MJ/m³, to within about 0.019 from the k-points and how they are summed.", "In meV per magnetic atom, the energy along b less that along c is made of +0.098 from spin–orbit coupling in second variation with smearing, +0.011 from removing the smearing and −0.059 from the dipolar fields between the atoms (without a sample's shape). Half the change in each element's spin–orbit energy is Zr −0.018, Fe +0.101, Ga +0.010. That splits what two elements cause together equally between them, and would add up to the first part if second order were exact.", "Orbital moments are means over a site's atoms, projected on orthogonalised (Löwdin) atomic orbitals, in second variation, and positive where parallel to the atom's spin.", "The dipolar part is summed over the spin density of the run without spin–orbit coupling. It leaves out each atom's field on itself, taking an atom to be all the points that lie nearest to it. With touching spheres as the atoms, it would be −0.056 meV per magnetic atom, in place of −0.059.", "In its projected form, r²SCAN sees the spin density only along the direction that is being tested, so a tilt of the spins away from that direction has no exchange field. Symmetry lets the spins cant when they lie along some of these directions. The projected form leaves out the energy of that canting, which can exceed the whole anisotropy, and reverse its sign.", "The finest k-mesh has 2,592 points. The directions' energies are summed on it by tetrahedra, which have no smearing but converge more slowly with the k-mesh. The density, the spin and orbital moments and the elements' shares have a Gaussian smearing of 0.1 eV. The PAW data and the cutoff, of 561 eV, are the defaults of the DFT code."]}, "run_times": {"this_property": ["r²SCAN single point (9 atoms, 324 k-points, spin-polarised): 62 s on 4 vCPUs (Intel Xeon).", "NumPy and SciPy, dipolar sum over the spin density: 10 s on 4 vCPUs (Intel Xeon).", "r²SCAN single point with force-theorem magnetic anisotropy, continued from the converged state (9 atoms, 324 k-points, 2,592-point k-mesh for the non-self-consistent bands, spin-polarised): 13 min on 4 vCPUs (Intel Xeon).", "Together these used 55 vCPU-minutes."]}}